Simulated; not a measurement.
{"formula": "Cu2CdSnSe3S", "space_group": "Cm", "property": "point defect", "of": {"defect": "Li on Cd's site"}, "method": {"name": "HSE06 supercell at one k-point, with the atoms held where r²SCAN left them after a search in PBEsol, and corrected for its size", "program": "VASP 6.6.1, with our DFT code for the band gap and the permittivities, and pydefect 0.10.1 for the correction", "known_error": "Only two deep acceptors' levels were checked, which were 0.06 and 0.13 eV deeper than measured; those tests had no host whose gap r²SCAN closes."}, "notes": ["Charges from +1 to −1 were calculated, in a supercell of 48 atoms whose images lie 10.7 Å apart. There, at one mean-value k-point, away from Γ, VASP relaxed eight defect structures with PBEsol, and then, with r²SCAN, the best at each charge that the defect held. A relaxation stops, often at its first step in the second functional, once it is predicted to gain under 4 meV more in the first or 8 meV in the second, and that gain is counted. One that runs out of steps may have up to 50 meV left. The size correction (after Kumagai and Oba) uses a static permittivity of 12.8 to 13.3 by axis, from our DFT code's perturbation theory with r²SCAN. That functional gives this crystal a direct gap of only 0.07 eV, so the permittivity is a rough one, from a coarse k-mesh that avoids the points of high symmetry.", "Only the nearest neighbours are listed, so longer bonds may be left out.", "A shallow level's depth isn't the hybrid's own, since the model takes its mass and permittivity from the study in r²SCAN.", "The values leave out spin–orbit coupling.", "The remaining notes are on the crystal's structure and ground state.", "r²SCAN puts Cu's and Ag's filled d levels too high, so such a compound's gap is typically 0.6 to 1.1 eV too narrow, and can close."], "caution": "Some of these results are doubtful; see the notes after them.", "structure": {"cell": {"a": 8.172, "b": 8.185, "c": 6.962, "beta": 125.59}, "sites": [["Cu", "4b", 0, 0.2357, 0], ["Cd", "2a", 0.4854, 0, 0.4789], ["Sn", "2a", 0.9977, 0, 0.4849], ["Se", "2a", 0.6104, 0, 0.2018], ["Se", "4b", 0.1355, 0.2452, 0.7686], ["S", "2a", 0.0995, 0, 0.2129]], "relaxed_in": "r²SCAN", "starting_structure": "a calculated one from the Open Quantum Materials Database"}, "values": {"host_band_gap_eV": 0.74, "stable_charges": [0, -1], "transition_levels": [{"charges": "0/-1", "above_valence_band_eV": 0.04, "below_conduction_band_eV": 0.7, "kind": "shallow acceptor"}]}, "ground_state": {"method": "r²SCAN", "program": "our DFT code", "energy_above_hull_meV_per_atom": 13, "magnetic_order": "none"}, "notes_on_the_results": {"notes": ["VASP then ran HSE06 on two of the defect's structures and on the perfect cell, with the atoms held. Those are the states that were stable in r²SCAN or might become so, and the hybrid hasn't tested any other charge. The valence-band top is the perfect cell's highest level, moved by r²SCAN's step from its k-point to the true top, and the gap of 0.7 eV is HSE06's by our DFT code.", "As the Fermi level rises through the gap, the defect's charge goes from 0 to −1. (0/−1) is shallow: no deeper state of its hole was found, and a hydrogen-like model with a calculated band mass of 0.47 free-electron masses binds it by roughly 0.038 eV. No positive state was found to be stable in the gap.", "Counting from the valence-band top, the study from r²SCAN's energies, in the same gap, has (0/−1) shallow, about 0.038 eV from the valence-band top by a hydrogen-like model.", "At a charge of −1, it has 1 S at 2.47 Å and 3 Se at 2.58 Å, where Cd had 1 S at 2.56 Å and 3 Se at 2.66 Å.", "In HSE06 some of the charge is in a band at a charge of 0, so that state is left out.", "These further numbers aren't settled. A state at a charge of 0 isn't counted, since some of the charge is in a band. If it is counted, then by HSE06's own states, at 0 and −1, (0/−1) lies 0.15 eV above the valence-band top. The energy of so spread a hole depends on the cell. At its one k-point, the perfect crystal's highest filled level lies 0.13 eV below the valence-band top, and the hole gains up to 0.12 eV by exchange with itself."]}, "run_times": {"this_property": ["Our DFT code, r²SCAN single point (8 atoms, 60 k-points): 20 s on 4 vCPUs (AMD EPYC).", "Our DFT code, HSE06 single point with band energies, 2 runs (8 atoms, 75 k-points): 94 s (bands at 2 k-points) and 2.4 min (bands at 5 k-points) on 16 vCPUs (AMD EPYC).", "Our DFT code, HSE06 single point (8 atoms, 75 k-points): 60 s on 16 vCPUs (AMD EPYC).", "Our DFT code, r²SCAN single point with band energies (8 atoms, 100 k-points, bands at 4 k-points): 28 s on 4 vCPUs (AMD EPYC).", "Our DFT code, r²SCAN DFPT permittivity and Born charges with their ground state (8 atoms, 45 k-points): 2.4 min on 16 vCPUs (AMD EPYC).", "Our DFT code, r²SCAN DFPT Γ-point phonons with their ground state (8 atoms, 45 k-points): 12 min on 16 vCPUs (AMD EPYC).", "pydefect, finite-size charge corrections, 8 runs: 2 to 3 s each on 4 vCPUs, summing to 17 s.", "Its runs, timed or not, include those on the perfect crystal, and the semilocal search for the defect's structures."]}}